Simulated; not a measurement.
{"formula": "Cs2Zn(N3)4", "space_group": "Pca2_1", "property": "relaxed structure and formation energy", "method": {"name": "r²SCAN", "program": "dft", "known_error": "On compounds other than oxides and halides in our tests, it missed measured formation enthalpies by 0.06 eV per atom and volumes by 1.6% on average. Its competing phases and elements may have used any of our builds. Put on one zero, their energies agreed within 0.13 meV per atom in nine of ten, but about one magnetic run in fifty ended in another state."}, "notes": ["The hull is built from a list of measured and predicted phases of these elements, in the same method. Most of those were relaxed by a learned potential and then loosely by DFT, which in a few left the potential's cell as it was.", "A label such as Cs1 counts that element's sites, in the structure's order.", "The formation energy is relative to bcc Cs, hcp Zn and N₂ molecules.", "Our list of phases has no other structure of this formula, so none was compared.", "r²SCAN makes azides too stable beside N₂. In our tests without dispersion, 11 metal azides all came out below their measured formation enthalpies (Gray and Waddington, 1956, Proc. R. Soc. Lond. A 235, 106), by 0.5 to 1.1 eV for each N₃ group. So an azide can seem stable though the real one would release energy by giving off N₂.", "The gap in r²SCAN is typically 20 to 30% too narrow, by our tests."], "values": {"formation_energy_eV_per_atom": 0.054, "energy_above_hull_meV_per_atom": 166, "cohesive_energy_eV_per_atom": 3.97, "band_gap_eV": 4.35, "gap_is_direct": true, "least_direct_gap_eV": 4.35, "density_g_per_cm3": 3.01, "volume_Å3_per_atom": 18.39, "magnetic_order": "none", "dimensions_of_bonding": 3, "is_polar": true, "nearest_neighbours_Å": {"N–N": 1.15, "Zn–N": 1.98, "Cs–N": 3.17}, "neighbours": {"Cs1": "11 N at 3.20 to 3.54 Å [2 more N at 3.68 to 3.76 Å]", "Cs2": "9 N at 3.17 to 3.64 Å [2 more N at 3.79 to 3.87 Å]", "Zn": "4 N at 1.98 to 2.04 Å [ZnN₄, with angles of 99 to 127°; 2 more N at 2.73 Å]", "N1, N4 and N9": "1 N at 1.16 Å and 3 Cs at 3.17 to 3.44 Å", "N2, N5 and N11": "2 N at 1.15 to 1.20 Å (178 to 179° apart)", "N3, N6, N7 and N10": "1 N at 1.19 to 1.20 Å, 1 Zn at 1.98 to 2.04 Å (N–N–Zn 116 to 130°) and 2 Cs at 3.20 to 3.64 Å", "N8": "2 N at 1.16 and 1.19 Å (176° apart) and 1 Cs at 3.32 Å", "N12": "1 N at 1.15 Å and 2 Cs at 3.31 and 3.35 Å"}, "lowest_mixture_of_other_formulas": [{"formula": "CsN3", "space_group": "I4/mcm", "share_of_atoms": 0.533, "formation_energy_eV_per_atom": -0.192, "structure_is_from": "the Materials Project"}, {"formula": "N2", "space_group": "Pa-3", "share_of_atoms": 0.356, "formation_energy_eV_per_atom": -0.016, "structure_is_from": "the Materials Project"}, {"formula": "Zn3N2", "space_group": "Ia-3", "share_of_atoms": 0.111, "formation_energy_eV_per_atom": -0.029, "structure_is_from": "the Materials Project"}], "energy_above_that_mixture_meV_per_atom": 166}, "measured": ["Measured at an unlisted temperature: a = 21.880 Å, b = 6.762 Å and c = 7.426 Å (Mautner and Krischner, Monatshefte für Chemie 121, 91, 1990; COD 1541213). The relaxed volume is 0.4% larger. In the measured cell, the relaxed fractional coordinates put every atom within 0.15 Å of its measured place. One N atom's nearest N in the measured crystal lies at 1.24 Å, and in the relaxed one those two lie 1.19 Å apart. Either the calculation or the measurement may be at fault, since published coordinates are often much less sure than the cell.", "Measured: volume 18.53 Å³/atom (diffraction)."], "structure": {"cell": {"a": 21.666, "b": 6.842, "c": 7.443}, "sites": [["Cs", "4a", 0.0154, 0.1769, 0], ["Cs", "4a", 0.1953, 0.181, 0.2552], ["Zn", "4a", 0.1309, 0.571, 0.7665], ["N", "4a", 0.0561, 0.2309, 0.413], ["N", "4a", 0.0572, 0.3384, 0.5331], ["N", "4a", 0.056, 0.4481, 0.6571], ["N", "4a", 0.0945, 0.8062, 0.2008], ["N", "4a", 0.1089, 0.6724, 0.1157], ["N", "4a", 0.1073, 0.8576, 0.7381], ["N", "4a", 0.1239, 0.5321, 0.0308], ["N", "4a", 0.1354, 0.0009, 0.775], ["N", "4a", 0.1599, 0.1468, 0.8109], ["N", "4a", 0.2059, 0.5347, 0.6188], ["N", "4a", 0.2286, 0.6801, 0.5581], ["N", "4a", 0.2482, 0.8165, -0.0028]], "relaxed_in": "r²SCAN", "before_relaxation": {"source": "a measured one from the Crystallography Open Database", "space_group": "Pca2_1", "cell": {"a": 21.88, "b": 6.762, "c": 7.426}, "sites": [["Cs", "4a", 0.0149, 0.1774, 0], ["Cs", "4a", 0.1945, 0.1935, 0.2762], ["Zn", "4a", 0.1312, 0.5726, 0.7689], ["N", "4a", 0.0518, 0.236, 0.4075], ["N", "4a", 0.0564, 0.34, 0.5315], ["N", "4a", 0.0587, 0.447, 0.6665], ["N", "4a", 0.0958, 0.81, 0.2175], ["N", "4a", 0.1074, 0.677, 0.1225], ["N", "4a", 0.1081, 0.864, 0.7455], ["N", "4a", 0.1229, 0.537, 0.0305], ["N", "4a", 0.1356, 0.008, 0.7785], ["N", "4a", 0.1598, 0.153, 0.8065], ["N", "4a", 0.2072, 0.539, 0.6325], ["N", "4a", 0.2287, 0.687, 0.5635], ["N", "4a", 0.2493, 0.826, 0.0085]]}}, "notes_on_the_results": {"notes": ["DFT reaches this structure both by itself and after a learned potential has taken the relaxation's first steps. No distortion of lower symmetry was looked for, except any that an order of spins or orbitals brings, so the crystal may be unstable against one.", "The relaxed crystal is itself among the listed phases, one from the Materials Project, and the Materials Project or the COD lists a sample in its space group.", "No moments survive from a start with parallel spins.", "The band gap is direct, at the zone-boundary point k = (0, 0.5, 0). The conduction bands are as low at a point near k = (0, 0.5, 0.17), to within 0.01 eV. Here k is in the reciprocal axes of the conventional cell."]}, "run_times": {"relaxation_and_ground_state": ["The learned potential PET-MAD, first guess at the structure, which DFT may not use (60 atoms): 22 s on 4 vCPUs (AMD EPYC).", "r²SCAN single point, 3 runs (60 atoms): from 26 s to 30 s (both of those: 12 k-points, spin-polarised) on 16 vCPUs (AMD EPYC), summing to 84 s.", "r²SCAN relaxation, 2 runs (60 atoms): 23 s (9 k-points, 8 steps) and 37 s (12 k-points, 9 steps) on 16 vCPUs (AMD EPYC).", "r²SCAN single point with band energies, 3 runs (60 atoms, 12 k-points): from 32 s (bands at 13 k-points) to 57 s (bands at 49 k-points) on 16 vCPUs (AMD EPYC), summing to 2.4 min.", "Together these used 78 vCPU-minutes."]}}